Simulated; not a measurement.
{"conductor": "Mo (bcc)", "boundary": "Σ5 (210)[001] symmetric tilt boundary", "disorientation_deg": 36.9, "guest": "Ti", "series": ["The resistance that guests add to the Σ5 (210)[001] symmetric tilt boundary of Mo (bcc)", "The resistance that Ti adds to conductors' grain boundaries"], "method": "Landauer transmission at zero bias between two semi-infinite perfect crystals, from plane-wave PAW DFT in our DFT code, in r²SCAN, PBEsol and LAK (the meta-GGA of Lebeda, Aschebrock and Kümmel), all on one structure. The junction's potential comes from a slab of 277 atoms, with about 15 Å or more of each crystal, k-points that span 38 Å or more, a Gaussian smearing of 0.1 eV and no search for lower electronic states. Each crystal's potential comes from a bulk run of its own. The plane waves fade out smoothly around 450 eV in r²SCAN, 330 eV in PBEsol and 570 eV in LAK. The conductance per area, G, is averaged over the electrons' energies at 300 K, with the atoms at rest, and is summed over 352 inequivalent k-points in r²SCAN, which the program refined. With G₁ and G₂ the perfect crystals' ballistic conductances, the specific resistance is 1/G − (1/G₁ + 1/G₂)/2, a formula that takes the arriving electrons' directions to be randomised. 1 fΩ m² is 10⁻¹⁵ Ω m². Those sizes and methods are of the cell with 1.13 guests per nm². The clean boundary has the same cutoffs, in its own repeat.", "structure_found_by": "The clean boundary is flat, ordered and at 0 K. 8,089 trials on interatomic potentials, ranked by the learned potential PET-MAD, proposed its forms. r²SCAN relaxed the best in a periodic bicrystal, whose boundaries are about 13 Å apart, and this is the lowest that ended soundly, or the simplest that ties with it. It was then set between two perfect crystals at r²SCAN's lattice, which were held at the offset of that bicrystal's grains, and r²SCAN relaxed the 19 Å between them again, in a slab with about 7 Å or more of each. At 1.13 guests per nm², a learned potential proposed the guest's sites, r²SCAN relaxed 9 of them, and the lowest sound one was taken. Every cell was relaxed as a bicrystal with guests at one of its two boundaries, whose grains could part and slide, and then between perfect crystals as the clean one was. The guests are an ordered array, and not a random one. The dilute guest had no moment over 0.1 μB, so no cell has spin.", "tests": "On 15 ordered grain boundaries in 11 conductors, 25 Å of each crystal in the slab changed the resistance by at most 0.5%. Relaxing a region about 10 Å thicker around each of those boundaries changed its resistance by at most 2%. As a second code, SIESTA with TBtrans repeated 200 of our smaller ordered boundaries in PBEsol, on the same structures and by the same formula. Of those, 95 had a guest, and 183 were drawn at random. It gave no result on 2 more. Our DFT code's whole resistance differed from SIESTA's by a median 1.3%, and by at most 20%. In seven null tests, in which the guest was the host's own atom in a shaken supercell, the resistance came within 1.5% of the clean boundary's, and our margin for a real change is twice that. Without the refined run, what the guests add in the main method moved by a median 0.2% of the clean boundary's resistance, and by at most 3%, in 51 cells of 19 cases. A null test at copper's coherent twin was then 3.6% off, so without that run the margin is 7% at a boundary that reflects under a tenth.", "lab_check": "We found no usable measurement of what a known amount of an impurity adds to a boundary's resistance. On elemental metals' clean boundaries this method missed its lab check, as in earlier studies, since real polycrystals resisted up to several times as much.", "the_dilute_site": {"about": "In r²SCAN, PBEsol and RPBE, on r²SCAN's structures, scaled to each method's lattice, at a fixed length and at 0 K. A negative energy favours the boundary over the guest's lowest site in the bulk. In 20 tests, twice the area moved such an energy by about 0.04 eV on average (3 to 6% of the mean size), and by 0.2 eV at most. The lab check above isn't of these energies.", "sort": "in place of Mo", "distance_from_the_boundary's_plane_A": 3.65, "segregation_energy_eV": {"r²SCAN": 0.04, "PBEsol": 0.06, "RPBE": 0.05}}, "by_coverage": [{"guests_per_nm2": 1.13, "guests'_spacing_along_their_rows_and_between_those_A": [7.0, 12.6], "doubts": ["Some of these results are doubtful; see the notes after them."], "results": {"r²SCAN": {"specific_resistance_fOhm_m2": 0.98, "conductance_per_fOhm_m2": 0.554, "perfect_crystal's_ballistic_conductance_per_fOhm_m2": 1.21, "percent_of_channels_reflected": 54.3, "program's_estimate_of_the_k_sum's_error_in_the_conductance_percent": 0.8}, "PBEsol": {"specific_resistance_fOhm_m2": 0.942, "conductance_per_fOhm_m2": 0.5746, "perfect_crystal's_ballistic_conductance_per_fOhm_m2": 1.25, "percent_of_channels_reflected": 54.1, "program's_estimate_of_the_k_sum's_error_in_the_conductance_percent": 0.8}, "LAK": {"specific_resistance_fOhm_m2": 1.03, "conductance_per_fOhm_m2": 0.5302, "perfect_crystal's_ballistic_conductance_per_fOhm_m2": 1.17, "percent_of_channels_reflected": 54.6, "program's_estimate_of_the_k_sum's_error_in_the_conductance_percent": 0.9}}, "clean_boundary's_specific_resistance_fOhm_m2": {"r²SCAN": 0.946, "PBEsol": 0.908, "LAK": 0.991}, "added_resistance_fOhm_m2": {"r²SCAN": 0.034, "PBEsol": 0.034, "LAK": 0.038}, "added_as_percent_of_the_clean": {"r²SCAN": 4, "PBEsol": 4, "LAK": 4}, "agreement": "All 3 methods with a value have it raise the resistance, by 4%.", "in_r²SCAN": {"guest's_neighbours_within_1.25_times_its_shortest_bonds_A": {"Mo": [2.73, 2.73, 2.73, 2.74, 2.78, 2.79, 2.85, 2.86, 3.05, 3.11, 3.13, 3.14, 3.16, 3.18]}, "widening_over_the_clean_boundary_A": 0.0, "grains'_slide_from_the_start_A": 0.01, "largest_change_in_a_distance_under_3.5_A_from_the_start_A": 0.03, "guest's_Bader_charge_e": 1.22}, "notes_on_the_results": {"doubts": ["In r²SCAN and PBEsol and LAK this cell or the clean one lacks the second, refined self-consistent run, so their difference is less sure."]}}], "the_boundary": {"about": "In r²SCAN, for the clean boundary in the periodic bicrystal. A bond joins atoms within 3.8 Å. An atom is disturbed if its neighbours lie, as a root mean square, over a tenth of the shortest bond from their places in either grain.", "lattice_constants_A": [3.151, 3.151, 3.151], "energy_J_m2": 2.16, "excess_volume_A3_per_A2": 0.24, "repeat's_area_A2": 88.8, "the_boundary's_plane_is": "no mirror or glide plane", "disturbed_atoms_per_nm2": 34.9, "net_bonds_missing_per_nm2": 2.3, "shortest_distances_A": {"bicrystal": {"Mo–Mo": 2.51}, "bulk": {"Mo–Mo": 2.73}}}, "structure_at_1.13_guests_per_nm2": {"guest's_place_among_the_atoms_between_counted_from_0": 35, "repeat_in_the_plane_A": [[12.6031, 0.0, 0.0], [0.0, 7.0453, 0.0]], "lower_crystal": {"fills_the_heights_below_A": 3.378, "vectors_A": [[3.1508, 0.0, 0.0], [0.0, 7.0453, 0.0], [-1.5754, 2.1136, 0.7045]], "atoms_A": [["Mo", 8.685, 7.047, 6.548]]}, "atoms_between_A": [["Mo", 2.387, 5.638, 3.729], ["Mo", 5.534, 5.643, 3.735], ["Mo", 8.682, 5.638, 3.73], ["Mo", 11.835, 5.639, 3.727], ["Mo", 0.81, 0.707, 4.431], ["Mo", 3.961, 0.71, 4.436], ["Mo", 7.107, 0.71, 4.438], ["Mo", 10.257, 0.707, 4.432], ["Mo", 11.835, 2.816, 5.133], ["Mo", 2.391, 2.818, 5.144], ["Mo", 5.534, 2.822, 5.147], ["Mo", 8.676, 2.819, 5.148], ["Mo", 10.252, 4.937, 5.841], ["Mo", 0.812, 4.938, 5.839], ["Mo", 3.964, 4.94, 5.839], ["Mo", 7.104, 4.939, 5.841], ["Mo", 11.832, 0.006, 6.541], ["Mo", 2.389, 0.006, 6.544], ["Mo", 8.677, 0.006, 6.55], ["Mo", 5.534, 0.01, 6.587], ["Mo", 0.806, 2.108, 7.249], ["Mo", 10.257, 2.108, 7.254], ["Mo", 3.955, 2.125, 7.259], ["Mo", 7.111, 2.125, 7.263], ["Mo", 11.833, 4.216, 7.911], ["Mo", 2.39, 4.229, 7.933], ["Mo", 8.674, 4.229, 7.946], ["Mo", 5.533, 4.212, 7.974], ["Mo", 0.807, 6.359, 8.647], ["Mo", 10.252, 6.358, 8.654], ["Mo", 3.958, 6.35, 8.66], ["Mo", 7.112, 6.348, 8.667], ["Mo", 11.832, 1.397, 9.363], ["Mo", 2.396, 1.397, 9.371], ["Mo", 8.667, 1.392, 9.379], ["Ti", 5.534, 1.39, 9.435], ["Mo", 0.79, 3.52, 10.018], ["Mo", 10.274, 3.515, 10.026], ["Mo", 3.942, 3.528, 10.06], ["Mo", 7.116, 3.529, 10.067], ["Mo", 11.832, 5.66, 10.614], ["Mo", 2.359, 5.651, 10.66], ["Mo", 8.719, 5.644, 10.703], ["Mo", 5.528, 5.65, 10.814], ["Mo", 0.831, 0.699, 11.62], ["Mo", 10.224, 0.682, 11.634], ["Mo", 3.984, 0.622, 11.693], ["Mo", 7.083, 0.598, 11.706], ["Mo", 11.831, 2.823, 12.058], ["Mo", 2.337, 2.872, 12.061], ["Mo", 8.71, 2.866, 12.061], ["Mo", 5.516, 2.916, 12.071], ["Mo", 0.594, 5.289, 12.838], ["Mo", 10.621, 5.287, 12.93], ["Mo", 3.074, 5.361, 13.13], ["Mo", 8.134, 5.302, 13.198], ["Mo", 5.58, 5.281, 13.383], ["Mo", 0.801, 2.897, 14.117], ["Mo", 10.205, 2.873, 14.129], ["Mo", 3.962, 2.855, 14.131], ["Mo", 7.064, 2.827, 14.134], ["Mo", 11.818, 0.605, 14.506], ["Mo", 2.314, 0.653, 14.53], ["Mo", 8.687, 0.664, 14.546], ["Mo", 5.487, 0.696, 14.591], ["Mo", 0.797, 5.629, 15.403], ["Mo", 10.179, 5.636, 15.453], ["Mo", 3.939, 5.652, 15.559], ["Mo", 7.068, 5.656, 15.571], ["Mo", 11.798, 3.517, 16.134], ["Mo", 2.366, 3.512, 16.146], ["Mo", 8.631, 3.507, 16.157], ["Mo", 5.507, 3.514, 16.178], ["Mo", 0.769, 1.382, 16.78], ["Mo", 10.229, 1.382, 16.798], ["Mo", 3.92, 1.389, 16.822], ["Mo", 7.077, 1.389, 16.828], ["Mo", 11.802, 6.35, 17.509], ["Mo", 2.335, 6.354, 17.526], ["Mo", 8.66, 6.351, 17.532], ["Mo", 5.498, 6.351, 17.552], ["Mo", 0.77, 4.212, 18.229], ["Mo", 10.227, 4.211, 18.24], ["Mo", 3.918, 4.208, 18.27], ["Mo", 7.076, 4.206, 18.279], ["Mo", 11.801, 2.11, 18.918], ["Mo", 2.341, 2.107, 18.927], ["Mo", 8.655, 2.104, 18.934], ["Mo", 5.497, 2.103, 18.947], ["Mo", 0.767, -0.003, 19.623], ["Mo", 10.231, 7.042, 19.632], ["Mo", 3.914, -0.004, 19.649], ["Mo", 7.078, 7.041, 19.653], ["Mo", 11.8, 4.929, 20.344], ["Mo", 8.654, 4.929, 20.352], ["Mo", 5.496, 4.93, 20.358], ["Mo", 2.341, 4.93, 20.349], ["Mo", 0.769, 2.811, 21.045], ["Mo", 10.227, 2.81, 21.048], ["Mo", 7.074, 2.808, 21.061], ["Mo", 3.918, 2.809, 21.059], ["Mo", 2.342, 0.701, 21.756], ["Mo", 11.799, 0.701, 21.75], ["Mo", 8.651, 0.7, 21.759], ["Mo", 5.496, 0.699, 21.763], ["Mo", 3.919, 5.629, 22.467], ["Mo", 0.769, 5.632, 22.46], ["Mo", 10.224, 5.631, 22.462], ["Mo", 7.073, 5.629, 22.469]], "upper_crystal": {"fills_the_heights_above_A": 22.815, "vectors_A": [[-3.1508, 0.0, 0.0], [0.0, -7.0453, 0.0], [1.5754, -2.1136, 0.7045]], "atoms_A": [["Mo", 10.222, 7.038, 19.645]]}}, "notes_on_the_results": {"doubts": ["In r²SCAN the guest hardly binds to this boundary, if at all, so it wouldn't gather there. Its site lies 3.6 Å from the plane, inside a grain."]}, "run_times": ["r²SCAN relaxation between two leads, in our DFT code (189 atoms): 23 s on one H200.", "r²SCAN relaxation of a bicrystal and its third vector, in our DFT code (146 atoms): 22 s on one H100.", "r²SCAN relaxation of a bicrystal and its third vector, in our DFT code (146 atoms): 109 s on 32 vCPUs (Intel Xeon).", "r²SCAN relaxation between two leads, in our DFT code (189 atoms): 37 s on one H100.", "r²SCAN transmission in our DFT code (277 atoms): 518 s on one H100.", "PBEsol transmission in our DFT code, 2 runs (277 atoms): 521 to 613 s each on one H100.", "LAK transmission in our DFT code, 2 runs (277 atoms): 620 to 663 s each on one H100.", "r²SCAN transmission in our DFT code (277 atoms): 12,319 s on 32 vCPUs (Intel Xeon).", "transmission in our DFT code, with no result as it passed its time limit: 36,004 s on 32 vCPUs (Intel Xeon)."]}